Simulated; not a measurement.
{"material": "amorphous Al₀.₅Zr₀.₅O₁.₂₇N₀.₃₂ on monolayer MoSe₂", "family": "amorphous insulators on monolayer channels", "design": {"channel": "MoSe2", "host": "Zr", "guest": "Al", "share": 0.5, "nitrogen": 0.2}, "what": "one cell of amorphous Al₀.₅Zr₀.₅O₁.₂₇N₀.₃₂", "formula": "Al22Zr22N14O56", "method": "Quenched from the melt with the learned potential PET-MAD, which also gave the vibrations, and relaxed with its cell in r²SCAN (our DFT code). The gap with vibrations is from one snapshot, so its difference from the gap at rest is noisy. A gap is at Γ. It passes over one filled level for every 20 anions, and up to as many empty ones that are spread over fewer than ten atoms. The optical permittivity is from r²SCAN in VASP.", "check_against_measurements": {"summary": "This method failed its check, against 20 barriers for holes by photoemission on MoS₂ and WS₂ of one or more layers. A change of insulator was 1.31 eV off (root mean square), where 0.5 was allowed and predicting no change gives 1.28. The values were 1.0 eV off, and the worst, one each of TiO₂ and ZnO, 2.5 eV. Three changes of channel on silica were 0.95 eV off, against 0.57. Six conduction edges by internal photoemission were from 0.4 eV too low to 1.4 eV too high. These figures are from before hydrogen was tethered to the anions in the melt. The channel's gap, which the barrier for electrons subtracts, is unchecked, as are the density, the permittivity and the bonds.", "properties": {}}, "caveats": ["By our own rule, a cell is partly crystallised if its cations' strongest Bragg peak is over half a perfect crystal's. Glassy ones have 0.15 to 0.4 of it, and some lie between.", "The hybrid's gaps of these glasses can miss those of real films by about 2 eV either way. Silica's is 9.9 eV against a measured 8.9 (Afanas'ev and Stesmans, 2000)."], "quench_ps": 14.4, "partly_crystallised": false, "density_g_cm3": 4.277, "optical_permittivity_zz": 4.12, "gap_ev": {"r2scan": 3.502, "hse06": 4.386, "dielectric_dependent_pbe0": 5.079, "dielectric_dependent_pbe0_with_vibrations": 5.034}, "cations": {"Al": {"anions_around": 4.364, "median_bond_angstrom": 1.813}, "Zr": {"anions_around": 6.227, "median_bond_angstrom": 2.155}}, "largest_force_left_ev_angstrom": 0.014, "structure_from_learned_potential": {"lattice_angstrom": [[11.317, 0.0, 0.0], [0.0, 11.317, 0.0], [0.0, 0.0, 11.317]], "sites_fractional": [["O", 0.516, 0.8355, 0.6887], ["O", 0.2701, 0.0162, 0.417], ["O", 0.1998, 0.4604, 0.5361], ["O", 0.4044, 0.2057, 0.9016], ["Al", 0.16, 0.7366, 0.7478], ["Al", 0.9213, 0.8651, 0.3925], ["Al", 0.0346, 0.4365, 0.5491], ["Zr", 0.7599, 0.9186, 0.81], ["O", 0.0774, 0.3476, 0.1991], ["O", 0.2445, 0.7042, 0.4521], ["N", 0.6322, 0.0682, 0.8629], ["Zr", 0.8889, 0.0738, 0.5922], ["Zr", 0.5231, 0.8533, 0.036], ["N", 0.0835, 0.3602, 0.6996], ["O", 0.4082, 0.9788, 0.9176], ["Zr", 0.833, 0.7853, 0.0977], ["Al", 0.8746, 0.5838, 0.4076], ["O", 0.0335, 0.3123, 0.442], ["O", 0.6008, 0.7047, 0.4633], ["Al", 0.3818, 0.3556, 0.8625], ["O", 0.4646, 0.764, 0.2877], ["Al", 0.0083, 0.4139, 0.3207], ["O", 0.2553, 0.8435, 0.2227], ["Al", 0.7153, 0.4866, 0.2423], ["O", 0.0107, 0.4029, 0.9443], ["O", 0.5194, 0.1453, 0.6507], ["Al", 0.6347, 0.7377, 0.3014], ["O", 0.6688, 0.4767, 0.4824], ["O", 0.5178, 0.4238, 0.8997], ["O", 0.2134, 0.2296, 0.0702], ["O", 0.934, 0.5517, 0.792], ["N", 0.0482, 0.5583, 0.3925], ["O", 0.0655, 0.7089, 0.6237], ["Al", 0.0817, 0.7062, 0.4632], ["O", 0.6519, 0.7815, 0.1425], ["N", 0.0682, 0.0624, 0.5829], ["N", 0.3659, 0.3783, 0.7016], ["O", 0.5125, 0.5894, 0.7141], ["O", 0.319, 0.0298, 0.6783], ["Zr", 0.6266, 0.8636, 0.5353], ["Zr", 0.1147, 0.4891, 0.8279], ["Zr", 0.6865, 0.308, 0.455], ["O", 0.4253, 0.4448, 0.1078], ["Zr", 0.5772, 0.1733, 0.2206], ["O", 0.7682, 0.638, 0.2932], ["O", 0.9165, 0.831, 0.7862], ["O", 0.8967, 0.5222, 0.5619], ["O", 0.8932, 0.7347, 0.4762], ["Zr", 0.4195, 0.1188, 0.4606], ["O", 0.6898, 0.8792, 0.3592], ["Zr", 0.2294, 0.418, 0.1113], ["Al", 0.6005, 0.4775, 0.7814], ["Zr", 0.7841, 0.1213, 0.018], ["O", 0.746, 0.0846, 0.1927], ["N", 0.826, 0.938, 0.9859], ["O", 0.1511, 0.8871, 0.7812], ["O", 0.8521, 0.4373, 0.3224], ["Zr", 0.0948, 0.9162, 0.203], ["Al", 0.1667, 0.0225, 0.7018], ["O", 0.7238, 0.7573, 0.6755], ["Zr", 0.4715, 0.9982, 0.7481], ["Al", 0.5666, 0.3923, 0.0465], ["O", 0.0778, 0.8453, 0.3877], ["Al", 0.749, 0.0234, 0.3355], ["O", 0.2881, 0.5182, 0.2739], ["N", 0.6038, 0.2362, 0.0524], ["O", 0.7951, 0.2273, 0.5836], ["Zr", 0.9804, 0.2391, 0.8544], ["O", 0.6199, 0.3535, 0.6931], ["N", 0.9628, 0.155, 0.0231], ["O", 0.6401, 0.1236, 0.3944], ["Zr", 0.8356, 0.4935, 0.9384], ["Al", 0.2288, 0.332, 0.6216], ["O", 0.5078, 0.2955, 0.4833], ["O", 0.2561, 0.4173, 0.9259], ["Al", 0.0532, 0.6671, 0.0215], ["O", 0.1074, 0.6685, 0.8765], ["N", 0.0808, 0.0869, 0.2591], ["O", 0.7041, 0.5788, 0.8307], ["O", 0.7214, 0.9854, 0.6362], ["Al", 0.2558, 0.5484, 0.4225], ["Al", 0.3726, 0.542, 0.6544], ["Zr", 0.8902, 0.6739, 0.6737], ["Al", 0.5492, 0.5609, 0.4434], ["Al", 0.5221, 0.12, 0.9732], ["Al", 0.4871, 0.2971, 0.6348], ["O", 0.4054, 0.5441, 0.4982], ["O", 0.0272, 0.8197, 0.0489], ["N", 0.8745, 0.0849, 0.7917], ["Zr", 0.4142, 0.6152, 0.1868], ["Al", 0.6009, 0.7113, 0.7646], ["O", 0.6195, 0.8072, 0.8907], ["N", 0.7971, 0.3008, 0.8785], ["Zr", 0.3261, 0.8502, 0.3788], ["N", 0.8971, 0.6253, 0.0429], ["N", 0.1269, 0.1129, 0.8354], ["O", 0.4187, 0.164, 0.2951], ["O", 0.563, 0.5627, 0.2813], ["O", 0.2702, 0.2222, 0.5182], ["Al", 0.0723, 0.1947, 0.1408], ["Zr", 0.715, 0.1998, 0.7574], ["O", 0.4744, 0.9405, 0.475], ["O", 0.42, 0.7159, 0.0434], ["O", 0.1544, 0.9879, 0.0388], ["Zr", 0.1243, 0.1356, 0.4305], ["O", 0.5202, 0.0232, 0.105], ["O", 0.6519, 0.336, 0.2779], ["Zr", 0.2563, 0.0986, 0.9536], ["Zr", 0.0111, 0.9616, 0.9132], ["O", 0.9113, 0.8564, 0.2376], ["O", 0.6958, 0.4752, 0.0831], ["O", 0.1584, 0.5716, 0.0849], ["O", 0.2611, 0.6188, 0.7249], ["N", 0.8763, 0.0127, 0.4276]]}, "structure_after_r2scan": {"lattice_angstrom": [[11.243, 0.093, -0.091], [0.093, 11.03, -0.04], [-0.091, -0.04, 11.562]], "sites_fractional": [["O", 0.5202, 0.8397, 0.6827], ["O", 0.271, 0.0129, 0.4027], ["O", 0.1974, 0.4559, 0.5385], ["O", 0.405, 0.2007, 0.895], ["Al", 0.1559, 0.7338, 0.7526], ["Al", 0.9174, 0.8688, 0.3888], ["Al", 0.0338, 0.4297, 0.5482], ["Zr", 0.7642, 0.9175, 0.8096], ["O", 0.0785, 0.348, 0.1992], ["O", 0.2423, 0.703, 0.4634], ["N", 0.6364, 0.0732, 0.8627], ["Zr", 0.8896, 0.0759, 0.5901], ["Zr", 0.5256, 0.8564, 0.027], ["N", 0.0839, 0.3532, 0.6971], ["O", 0.4045, 0.9637, 0.9096], ["Zr", 0.8345, 0.7838, 0.0982], ["Al", 0.8733, 0.5834, 0.4075], ["O", 0.032, 0.3054, 0.4394], ["O", 0.5892, 0.71, 0.4577], ["Al", 0.3795, 0.355, 0.8598], ["O", 0.4642, 0.7844, 0.2807], ["Al", 0.0086, 0.4108, 0.3202], ["O", 0.2508, 0.7964, 0.2347], ["Al", 0.7096, 0.492, 0.2408], ["O", 0.0159, 0.4035, 0.9427], ["O", 0.5186, 0.1414, 0.6484], ["Al", 0.6286, 0.7411, 0.2958], ["O", 0.6656, 0.4819, 0.4768], ["O", 0.5114, 0.4291, 0.9026], ["O", 0.2218, 0.2246, 0.0778], ["O", 0.9326, 0.5464, 0.7901], ["N", 0.0487, 0.5573, 0.3944], ["O", 0.0632, 0.7088, 0.6273], ["Al", 0.0782, 0.7091, 0.4695], ["O", 0.6545, 0.7903, 0.1411], ["N", 0.0692, 0.0604, 0.5879], ["N", 0.3655, 0.3751, 0.7012], ["O", 0.5073, 0.5923, 0.7157], ["O", 0.3134, 0.0199, 0.6743], ["Zr", 0.6302, 0.8646, 0.533], ["Zr", 0.1187, 0.4839, 0.8231], ["Zr", 0.6892, 0.3107, 0.4496], ["O", 0.4183, 0.4551, 0.109], ["Zr", 0.5739, 0.179, 0.214], ["O", 0.7659, 0.6407, 0.2948], ["O", 0.916, 0.8207, 0.7939], ["O", 0.8963, 0.5185, 0.5585], ["O", 0.895, 0.7376, 0.4755], ["Zr", 0.4219, 0.1246, 0.4511], ["O", 0.7002, 0.88, 0.3617], ["Zr", 0.239, 0.4152, 0.1155], ["Al", 0.5944, 0.4804, 0.7887], ["Zr", 0.7886, 0.1239, 0.0209], ["O", 0.7435, 0.0865, 0.1911], ["N", 0.8281, 0.9382, 0.985], ["O", 0.1455, 0.886, 0.7882], ["O", 0.8502, 0.4345, 0.3223], ["Zr", 0.099, 0.905, 0.2064], ["Al", 0.1643, 0.0224, 0.709], ["O", 0.7234, 0.7511, 0.6706], ["Zr", 0.4656, 0.9991, 0.748], ["Al", 0.5605, 0.409, 0.0493], ["O", 0.0763, 0.8498, 0.3915], ["Al", 0.7503, 0.0295, 0.3334], ["O", 0.2876, 0.5096, 0.2814], ["N", 0.6035, 0.2485, 0.0541], ["O", 0.7933, 0.2334, 0.5847], ["Zr", 0.9859, 0.2358, 0.8573], ["O", 0.6195, 0.3562, 0.7007], ["N", 0.9691, 0.1506, 0.0224], ["O", 0.6358, 0.1265, 0.3888], ["Zr", 0.837, 0.4931, 0.9379], ["Al", 0.2295, 0.324, 0.6205], ["O", 0.5108, 0.2981, 0.4866], ["O", 0.2538, 0.4121, 0.9271], ["Al", 0.0617, 0.662, 0.0236], ["O", 0.1082, 0.6642, 0.8799], ["N", 0.082, 0.0801, 0.256], ["O", 0.7018, 0.5806, 0.8339], ["O", 0.7329, 0.9815, 0.6347], ["Al", 0.2475, 0.5429, 0.4233], ["Al", 0.3695, 0.5417, 0.6508], ["Zr", 0.8896, 0.669, 0.6736], ["Al", 0.54, 0.5621, 0.4331], ["Al", 0.53, 0.1334, 0.969], ["Al", 0.4915, 0.2969, 0.6348], ["O", 0.4027, 0.5414, 0.4991], ["O", 0.0286, 0.8172, 0.052], ["N", 0.8815, 0.084, 0.7888], ["Zr", 0.3781, 0.6445, 0.187], ["Al", 0.6008, 0.7134, 0.7597], ["O", 0.6215, 0.8093, 0.8845], ["N", 0.7994, 0.3001, 0.8866], ["Zr", 0.33, 0.845, 0.3898], ["N", 0.9052, 0.6203, 0.046], ["N", 0.1341, 0.1104, 0.8451], ["O", 0.417, 0.1728, 0.2905], ["O", 0.5524, 0.577, 0.2762], ["O", 0.2682, 0.2153, 0.5141], ["Al", 0.0779, 0.1922, 0.1419], ["Zr", 0.7198, 0.2028, 0.7605], ["O", 0.4759, 0.943, 0.4734], ["O", 0.42, 0.721, 0.0399], ["O", 0.1655, 0.9777, 0.0477], ["Zr", 0.1161, 0.1243, 0.4299], ["O", 0.512, 0.0333, 0.0921], ["O", 0.6456, 0.3423, 0.2768], ["Zr", 0.2645, 0.0889, 0.9625], ["Zr", 0.0163, 0.9568, 0.9203], ["O", 0.9151, 0.8561, 0.2364], ["O", 0.6943, 0.4855, 0.0847], ["O", 0.1823, 0.5857, 0.0924], ["O", 0.2573, 0.6137, 0.7274], ["N", 0.8833, 0.0266, 0.4221]]}, "run_times": ["r²SCAN and HSE06 on the channel in our DFT code, 2 runs (3 to 12 atoms): 10 to 58 s each on 16 vCPUs (AMD EPYC).", "melt, quench and vibrations of the glass with PET-MAD, 6 runs (114 atoms): 2,313 to 2,635 s each on 4 vCPUs (AMD EPYC).", "r²SCAN relaxation of the glass in our DFT code, 6 runs (114 atoms): 119 to 658 s each on 16 vCPUs (AMD EPYC).", "levels of the glass in our DFT code, once with HSE06 and twice with dielectric-dependent PBE0, 6 runs (114 atoms): 182 to 425 s each on 16 vCPUs (AMD EPYC, Intel Xeon).", "melt and quench of the film with PET-MAD, 16 runs (146 atoms): 2,467 to 2,744 s each on 4 vCPUs (AMD EPYC).", "relaxation of the sheet on the film with PET-MAD and D3, 16 runs (182 atoms): 464 to 958 s each on 4 vCPUs (AMD EPYC).", "r²SCAN+rVV10 relaxation of the stack in our DFT code, 16 runs (182 atoms): 94 to 191 s each on 16 vCPUs (AMD EPYC, Intel Xeon)."]}